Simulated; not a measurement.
{"formula": "Sr3CaMg", "space_group": "C2/m", "property": "electric field gradients and quadrupole couplings", "method": {"name": "r²SCAN", "program": "dft", "known_error": "In our tests on 74 crystals, none a known magnet or with a U, 83 quadrupole couplings lay typically 10% from the measured ones, but small ones can be far off, and in four salts with nearly degenerate d orbitals Fe's Mössbauer splittings were mostly 1.6 to 3 times too large."}, "notes": ["The gradients are for atoms at rest. Vzz is the tensor's principal value of largest size. A coupling is the size of eQVzz/h, for the isotope's tabulated quadrupole moment Q (Stone, IAEA, INDC(NDS)-0833, 2021). A site's number counts its element's sites in the structure's order."], "caution": "Some of these results are doubtful; see the notes after them.", "values": {"sites": {"Sr1": {"Vzz_1e21_V_per_m2": 0.7, "asymmetry": 0.26, "isotope": "87Sr", "quadrupole_coupling_size_MHz": 5.14, "highest_NQR_line_MHz": 0.852}, "Sr2": {"Vzz_1e21_V_per_m2": 1.55, "asymmetry": 0.88, "isotope": "87Sr", "quadrupole_coupling_size_MHz": 11.4, "highest_NQR_line_MHz": 1.78}, "Sr3": {"Vzz_1e21_V_per_m2": -1.62, "asymmetry": 0.16, "isotope": "87Sr", "quadrupole_coupling_size_MHz": 12.0, "highest_NQR_line_MHz": 1.99}, "Ca": {"Vzz_1e21_V_per_m2": 0.4, "asymmetry": 0.57, "isotope": "43Ca", "quadrupole_coupling_size_MHz": 0.399, "highest_NQR_line_MHz": 0.083}, "Mg": {"Vzz_1e21_V_per_m2": -0.14, "asymmetry": 0.28, "Vzz_axis": "at 74° to its shortest bond (to Sr)", "isotope": "25Mg", "quadrupole_coupling_size_MHz": 0.679, "highest_NQR_line_MHz": 0.201}}}, "structure": {"cell": {"a": 22.892, "b": 4.283, "c": 9.623, "beta": 102.35}, "sites": [["Sr", "4i", 0.0001, 0, 0.2929], ["Sr", "4i", 0.1832, 0, 0.3671], ["Sr", "4i", 0.1941, 0, 0.824], ["Ca", "4i", 0.4084, 0, 0.9578], ["Mg", "4i", 0.4005, 0, 0.4427]], "relaxed_in": "r²SCAN", "starting_structure": "a calculated one from the Alexandria database"}, "ground_state": {"method": "r²SCAN", "program": "dft", "energy_above_hull_meV_per_atom": 43, "magnetic_order": "antiferromagnetic"}, "notes_on_the_results": {"notes": ["The run for the nuclei lost most of the crystal's weak moments, so its values aren't those of the magnetic state.", "At Mg, a coarser mesh of k-points changes the gradient by 17%.", "At Sr1, Sr2, Sr3 and Ca, a coarser mesh of k-points may change the gradient by up to a quarter, or by 0.04 × 10²¹ V/m² where it is small.", "Where the asymmetry is near 1, Vzz's sign and axis say little.", "The remaining notes are on the crystal's structure and ground state.", "Only some starts reach its moments, and DFT often gives such a metal moments that the real one lacks, so this one's may not be real."]}, "run_times": {"this_property": ["r²SCAN single point with electric field gradients, 2 runs (20 atoms, spin-polarised): 3.2 min (100 k-points) and 6.7 min (216 k-points) on 16 vCPUs (AMD EPYC)."]}}